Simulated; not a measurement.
{"formula": "Nb2AlC", "space_group": "P6_3/mmc", "property": "sound speeds, the Debye temperature, and rough estimates of the thermal conductivity", "method": {"name": "Christoffel's equation for sound, starting from the crystal as relaxed in revPBE", "program": "dft", "run_in": "revPBE", "by_quantity": ["Debye temperature, longitudinal speed of sound, transverse speed of sound: revPBE, from the elastic constants"], "in_general": "The elastic constants, from strained cells in the ground state's own method, give the speeds and the Debye temperature. Cahill's model gives the conductivity of a glass, and Slack's formula a rough one for the crystal, with no scattering calculated and the anharmonicity guessed from Poisson's ratio. In our test on 51 measured crystals, with r²SCAN's elastic constants, Slack's was typically off by a factor of 2.6, either way. The ground state's own program gives the stresses. Our own scripts fit the elastic constants to them, and apply the published formulas."}, "structure": {"cell": {"a": 3.13, "c": 13.998}, "sites": [["Nb", "4f", "1/3", "2/3", 0.5886], ["Al", "2c", "1/3", "2/3", 0.25], ["C", "2a", 0, 0, 0]], "relaxed_in": "revPBE", "starting_structure": "a calculated one from the Materials Project"}, "values": {"longitudinal_sound_speed_of_a_polycrystal_in_km/s": 7.13, "shear_sound_speed_of_a_polycrystal_in_km/s": 4.24, "Debye_mean_of_the_sound_speeds_in_km/s": 4.69, "highest_sound_speed_in_any_direction_in_km/s": 7.35, "lowest_sound_speed_in_any_direction_in_km/s": 3.81, "acoustic_impedance_of_a_polycrystal_in_MRayl": 44.8, "Debye_temperature_from_the_elastic_constants_in_K": 568, "least_lattice_thermal_conductivity_at_300_K_by_Cahill's_model_in_W/(m_K)": 1.17, "lattice_thermal_conductivity_at_300_K_by_Slack's_formula_in_W/(m_K)": null}, "notes_on_the_results": {"notes": ["Sound, from the elastic constants by the DFT code's revPBE: in a polycrystal 7.13 km/s lengthwise and 4.24 in shear, from a bulk modulus of 169 GPa, a shear modulus of 113 GPa and a density of 6.29 g/cm³. Its acoustic impedance is 44.8 MRayl.", "The three waves' speeds in km/s are 6.97, 4.63 and 4.17 along a; 6.73, 4.63 and 4.63 along c. Over all directions they range from 3.81 to 7.35.", "Debye temperature: 568 K, from a mean speed of 4.69 km/s, which is over the single crystal's directions and weights the slowest waves most.", "Cahill's model gives 1.17 W/(m K) at 300 K for the conductivity that its lattice would have as a glass, which is roughly the least that it could have.", "In revPBE it is a metal, whose electrons carry and scatter heat, so Slack's estimate is left out."]}, "run_times": {"this_calculation": ["revPBE relaxation in a fixed cell for the elastic constants, 4 runs (8 atoms, 2,420 k-points): from 9 s (3 steps) to 47 s (4 steps) on 16 vCPUs, summing to 1.8 min."]}}